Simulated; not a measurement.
{"formula": "Ba3PtAs4", "space_group": "Immm", "property": "orbital make-up of the electronic states", "method": {"name": "r²SCAN+rVV10, with Löwdin's projections of the states", "program": "our DFT code", "known_error": "In our tests on 61 crystals, our DFT code and VASP agreed within 0.05 eV on a centre and 1 point on a share nine times in ten, but another choice of orbitals often changes a share by 10 to 60% of itself, and typically moves a centre by 0.1 eV, or by 0.3 for an early metal's d and 0.7 for a metal's p."}, "notes": ["Our DFT code projects the states on free atoms' orbitals, made orthogonal by Löwdin's method, and our own script averages over energy, so counts and shares are approximate.", "A shell's centre is the mean energy of the middle 80% of its filled states, over all its element's atoms, and its marks are the means around their 10% and 90% points. Its count includes its share of the bonds, so a formally empty shell has one too.", "Energies are from the Fermi level, and states are counted down to −12 eV, or −17 for Ba 5p, As 4s and As 4p. A shell may have gaps between its marks, so its centre is a mean and needn't be a level. Weight in a distant band can pull a mark far out, and the centre too.", "Densities of states are of both spins, and are converged to about 5%, except beside narrow peaks and in dips. Those at the Fermi level are averaged over about 0.1 eV, so beside a steep edge they take in its tail.", "The rest of the states lies in shells that aren't named, such as most elements' outer s, or in no orbital, as between the atoms. Most metals' empty p shells aren't projected on, so their neighbours' counts and shares take in part of that weight.", "The empty d shell of Ba is projected on for the shares, and not for the counts.", "The d shell of Ba is wide enough to take in part of the neighbours' states, so its weight at the Fermi level can be too high.", "These states are calculated without spin–orbit coupling, which would split Ba 5p and Pt 5d."], "structure": {"cell": {"a": 5.114, "b": 5.812, "c": 16.095}, "sites": [["Ba", "2a", 0, 0, 0], ["Ba", "4j", 0.5, 0, 0.3088], ["Pt", "2c", 0.5, 0.5, 0], ["As", "8l", 0, 0.2828, 0.3835]], "relaxed_in": "r²SCAN+rVV10", "starting_structure": "a calculated one from the Alexandria database"}, "values": {"filled_shells": {"Ba 5p": {"electrons_per_atom": 6.0, "centre_eV": -13.86, "lower_mark_eV": -14.3, "upper_mark_eV": -12.9}, "Pt 5d": {"electrons_per_atom": 9.0, "centre_eV": -3.52, "lower_mark_eV": -5.4, "upper_mark_eV": -1.8}, "As 4s": {"electrons_per_atom": 1.7, "centre_eV": -10.89, "lower_mark_eV": -13.3, "upper_mark_eV": -7.3}, "As 4p": {"electrons_per_atom": 4.2, "centre_eV": -2.86, "lower_mark_eV": -6.7, "upper_mark_eV": -0.9}}, "states_at_the_fermi_level_per_eV_per_atom": 0.23, "mean_states_per_eV_per_atom_in_ranges_from_the_fermi_level": {"−1.5 to 0 eV": 0.33, "−0.3 to 0 eV": 0.23, "0 to 0.3 eV": 0.27, "0 to 1.5 eV": 0.4}, "shares_at_the_fermi_level_percent": {"As 4p": 51, "Ba 5d": 26, "Pt 5d": 12, "As 4s": 5, "the rest": 5}, "states_at_the_fermi_level_per_eV_per_atom_of_its_element": {"Ba 5d": 0.16, "Pt 5d": 0.22, "As 4s": 0.023, "As 4p": 0.23}}, "ground_state": {"method": "r²SCAN+rVV10", "program": "our DFT code", "energy_above_hull_meV_per_atom": 69, "magnetic_order": "none"}, "notes_on_the_results": {"notes": ["Within 1.5 eV of the Fermi level the density of states, per eV and atom and averaged over about 0.1 eV, is highest (0.67) at +1.15 eV. Within 1.5 eV of the Fermi level it is lowest (0.20) at −0.05 eV.", "The remaining notes are on the crystal's structure and ground state.", "Spin–orbit coupling takes the ground state's density of states at the Fermi level from 0.23 to 0.18 per eV per atom."]}, "run_times": {"this_property": ["Our DFT code, r²SCAN+rVV10 single point with density of states, 2 runs (8 atoms, 7×7×7 k-mesh, 14×14×14 k-mesh for the density of states): 33 to 41 s each on 16 vCPUs.", "Of these, the runs added for the analysis of the shells (methods run: r²SCAN+rVV10) used 8.8 vCPU-minutes.", "Of these, the runs added for the analysis of the Fermi level (methods run: r²SCAN+rVV10) used 11 vCPU-minutes.", "A calculation may also rest on runs that weren't added for it."]}}